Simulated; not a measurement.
{"formula": "VO2Te", "space_group": "C2/m", "property": "electric field gradients and quadrupole couplings", "method": {"name": "r²SCAN+U+rVV10 (U = 1 eV on V)", "program": "dft", "known_error": "In our tests on 74 crystals, none a known magnet or with a U, 83 quadrupole couplings lay typically 10% from the measured ones, but small ones can be far off, and in four salts with nearly degenerate d orbitals Fe's Mössbauer splittings were mostly 1.6 to 3 times too large."}, "notes": ["The gradients are for atoms at rest. Vzz is the tensor's principal value of largest size. A coupling is the size of eQVzz/h, for the isotope's tabulated quadrupole moment Q (Stone, IAEA, INDC(NDS)-0833, 2021).", "Spin–orbit coupling is left out, which can move the gradients at and beside Te. In our tests it moved some heavy elements' by next to nothing, and Bi's in Bi₂Se₃ by over half.", "The gradients are those of the magnetic state, whose order, uneven filling of the orbitals or slight distortion can give a site a gradient or an asymmetry that the structure's symmetry forbids. Where it makes a site's atoms differ, the largest is given. An NQR line leaves out the hyperfine field of that order, which would split it.", "The remaining notes are on the crystal's structure and ground state.", "r²SCAN+U+rVV10 can choose the wrong magnetic order, or give one to a crystal that really has none.", "A U can give moments to a compound with one d electron that really has none, as it does the metal SrVO₃, and VO₂, whose ions really pair.", "With a U, an order of the d orbitals can distort a crystal far more than it really does."], "caution": "Some of these results are doubtful; see the notes after them.", "structure": {"cell": {"a": 4.973, "b": 3.13, "c": 8.602, "beta": 106.71}, "sites": [["V", "2a", 0, 0, 0], ["O", "4i", 0.2698, 0, 0.8871], ["Te", "2d", 0, 0.5, 0.5]], "relaxed_in": "r²SCAN+U+rVV10 (U = 1 eV on V)", "starting_structure": "a calculated one from the Alexandria database"}, "values": {"sites": {"V": {"Vzz_1e21_V_per_m2": 2.52, "asymmetry": 0.19, "Vzz_axis": "at 55° to its shortest bond (to O)", "isotope": "51V", "quadrupole_coupling_size_MHz": 3.17, "highest_NQR_line_MHz": 0.677}, "O": {"Vzz_1e21_V_per_m2": 1.85, "asymmetry": 0.44, "isotope": "17O", "quadrupole_coupling_size_MHz": 1.14, "highest_NQR_line_MHz": 0.332}, "Te": {"Vzz_1e21_V_per_m2": -66.1, "asymmetry": 0.11}}}, "ground_state": {"method": "r²SCAN+U+rVV10", "program": "dft", "energy_above_hull_meV_per_atom": 303, "magnetic_order": "ferromagnetic", "kind_of_order_is_decided_in_this_method": false}, "notes_on_the_results": {"notes": ["By Löwdin's projections, V's d orbitals hold 3.16 electrons, and dxy + dx²−y² − (dxz + dyz)/2 − dz² is +0.02, with z along the axis of Vzz. These counts move charge from anions to cations, so they compare only between sites with like neighbours, and to about 0.03 electron. A positive imbalance makes Vzz more positive, but uneven p orbitals, which aren't counted, often outweigh it.", "At O and Te, a coarser mesh of k-points may change the gradient by up to a quarter, or by 0.04 × 10²¹ V/m² where it is small.", "The remaining notes are on the crystal's structure and ground state.", "The crystal's relaxation moved far from the starting structure.", "The crystal's relaxation began in space group R-3m with 4 atoms in the primitive cell, and didn't keep that symmetry.", "The magnetic order is undecided, since the lowest states are too close to rank with confidence.", "The electrons with a U may settle in several states, and this is the lowest that a search found in this cell.", "The crystal comes out as a metal with its U, which suits insulators: a U favours moments, and an order of charges or orbitals that would open a gap can be missed."]}, "run_times": {"this_property": ["r²SCAN+U+rVV10 single point with electric field gradients, 2 runs (4 atoms, spin-polarised): 78 s (6,272 k-points) and 2.9 min (15,884 k-points) on 16 vCPUs (AMD EPYC).", "r²SCAN+U+rVV10 single point (4 atoms, 3,240 k-points, spin-polarised): 56 s on 16 vCPUs (AMD EPYC).", "Together these used 82 vCPU-minutes."]}}